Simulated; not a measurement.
{"formula": "CeCoAl4", "space_group": "Pmma", "property": "magnetic moments under pressure", "method": {"name": "r²SCAN, from cells of slightly less and more volume with the shape and atoms relaxed, at 0 K", "program": "dft", "known_error": "In our tests of r²SCAN on three strongly magnetic metals, the net moment's fall with pressure was within 12% of the measured one in two of them, but three times too small in YFe₂, and in 29 crystals whose d ln m/d ln V was 1 or more, another meta-GGA found no magnetic order in half, and typically differed by a factor of two in the rest."}, "notes": ["The remaining notes are on the crystal's structure and ground state.", "r²SCAN leaves the 4f electron of trivalent Ce at the Fermi level, which can make an insulator a metal. A partly filled 4f shell has several states in r²SCAN, and a calculation can end in one that is up to 0.1 eV per atom above the lowest. r²SCAN puts the magnetic metals Cr, Fe and Co too low in energy beside many of their compounds, so one that has been made can seem unstable, most of all where that element is among its competing phases.", "r²SCAN can give a metal moments that are too large, or that the real one lacks, and can choose the wrong order."], "caution": "Some of these results are doubtful; see the notes after them.", "structure": {"cell": {"a": 7.586, "b": 4.035, "c": 6.864}, "sites": [["Ce", "2e", 0.25, 0, 0.3826], ["Co", "2e", 0.25, 0, 0.8108], ["Al", "2a", 0, 0, 0], ["Al", "2f", 0.25, 0.5, 0.0414], ["Al", "4j", 0.0699, 0.5, 0.7029]], "relaxed_in": "r²SCAN", "starting_structure": "a calculated one from the Materials Project"}, "values": {"log_moment_slope_with_log_volume": 0.15, "hydrostatic_bulk_modulus_GPa": 87.4}, "ground_state": {"method": "r²SCAN", "program": "dft", "energy_above_hull_meV_per_atom": 5, "magnetic_order": "ferromagnetic", "kind_of_order_is_decided_in_this_method": false}, "notes_on_the_results": {"notes": ["With 2% less and more volume (steps of 0.02 in ln V), and the shape and atoms relaxed, in the same magnetic order, the pressure changes by +1.82 and −1.67 GPa, which is a bulk modulus of 87.4 GPa. Each 1% of volume changes a by 0.35%, b by 0.24% and c by 0.41%.", "The integral of the spin density's size, which is 0.21 μB per atom, changes by −0.33% when squeezed and by +0.29% when stretched, so d ln m/d ln V is 0.15. The net moment changes by −0.003 and +0.002 μB per formula unit.", "Its elastic constants didn't settle whether the structure is mechanically stable, and these results are for it with its symmetry kept.", "The remaining notes are on the crystal's structure and ground state.", "Learned potentials relaxed some other structures of this formula and put them higher, and DFT didn't calculate them, so one may still be lower.", "The magnetic order is undecided, since the states that were compared may fill their orbitals differently."]}, "run_times": {"this_property": ["r²SCAN relaxation in a fixed cell, 6 runs (12 atoms, 450 k-points, spin-polarised): from 92 s (2 steps) to 3.5 min (5 steps) on 16 vCPUs (AMD EPYC), summing to 15 min."]}}